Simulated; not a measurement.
{"formula": "NiRh12Ir3", "space_group": "P4/mmm", "property": "Bader charges", "method": {"name": "r²SCAN, with Bader's analysis of the density", "program": "our DFT code", "known_error": "In our tests on over 100 crystals, our DFT code's and VASP's mean charges of an element differed by 0.01 e in the median, and by about 0.3 e at most, in perchlorates, where our DFT code's match a calculation with all the electrons."}, "notes": ["Sites are numbered by element in the order of the structure's list, and are given only where an element's atoms differ by 0.05 e or more.", "A Bader charge is not an oxidation state: in a salt it's usually smaller, and in an alloy it also counts how the atoms share the space.", "Our own script averages the atoms' charges, and gives any maximum of the density on a bond between two like atoms of a non-metal or metalloid to those atoms.", "Electrons between the atoms, as in an electride, count as an atom's unless the density has a maximum there.", "The values leave out spin–orbit coupling.", "The remaining notes are on the crystal's structure and ground state.", "r²SCAN can give a metal moments that are too large, or that the real one lacks, and can choose the wrong order."], "caution": "The crystal's structure or ground state is in some doubt; see the notes after the results.", "values": {"mean_charges_e": {"Ni": 0.25, "Rh": 0.02, "Ir": -0.16}, "charges_of_unlike_sites_e": {"Rh1": -0.08, "Rh2": 0.06, "Rh3": 0.06, "Rh4": -0.02, "Rh5": 0.06}, "mean_basin_volumes_Å3": {"Ni": 10.5, "Rh": 13.5, "Ir": 15.2}}, "structure": {"cell": {"a": 3.797, "c": 15.148}, "sites": [["Ni", "1a", 0, 0, 0], ["Rh", "1c", 0.5, 0.5, 0], ["Rh", "1d", 0.5, 0.5, 0.5], ["Rh", "2h", 0.5, 0.5, 0.2487], ["Rh", "4i", 0, 0.5, 0.1225], ["Rh", "4i", 0, 0.5, 0.3738], ["Ir", "1b", 0, 0, 0.5], ["Ir", "2g", 0, 0, 0.2468]], "relaxed_in": "r²SCAN", "starting_structure": "a calculated one from the Alexandria database"}, "ground_state": {"method": "r²SCAN", "program": "our DFT code", "energy_above_hull_meV_per_atom": 18, "magnetic_order": "ferromagnetic", "kind_of_order_is_decided_in_this_method": false}, "notes_on_the_results": {"notes": ["The remaining notes are on the crystal's structure and ground state.", "The magnetic order is undecided, since the lowest states are too close to rank with confidence."]}, "run_times": {"this_property": ["Our DFT code, r²SCAN single point with Bader charges (16 atoms, 1,296 k-points, spin-polarised): 3.9 min on 16 vCPUs (Intel Xeon)."]}}